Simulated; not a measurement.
{"formula": "RbCON4H", "space_group": "P-1", "property": "electronic permittivity and Born charges", "method": {"name": "HSE06 perturbation theory, with the ions held, on the structure from r²SCAN", "program": "dft", "known_error": "In our tests of HSE06 on 19 crystals without moments, the electronic permittivity was typically 2% from the measured one, and at worst 35% too low, but no tested crystal was molecular or hydrogen-bonded."}, "notes": ["The indices and the reflectance, at normal incidence, hold well below the gap and above the vibrations, and the polarisability is by Clausius and Mossotti's relation. A single permittivity is a mean over directions, and the single index and the reflectance follow from the mean electronic permittivity. The principal indices are listed lowest first, and the birefringence is their spread.", "Tensors have x along a and y in the plane of a and b, and a Born tensor is that of the atom at its site's listed position, with a row for each direction of the field. An element's sites are numbered in the structure's order.", "The structure's stability wasn't tested in HSE06.", "The remaining notes are on the crystal's structure and ground state.", "The gap in r²SCAN is typically 20 to 30% too narrow, by our tests."], "values": {"electronic_permittivity": 2.36, "refractive_index": 1.54, "principal_refractive_indices": [1.389, 1.597, 1.611], "birefringence": 0.223, "reflectance_below_the_gap": 0.045, "electronic_polarisability_Å3_per_formula_unit": 8.33, "electronic_permittivity_tensor": [[2.59, -0.01, -0.03], [-0.01, 2.5, -0.17], [-0.03, -0.17, 1.98]], "born_charges_e": [{"site": "Rb", "mean": 1.29, "tensor": [[1.31, 0, -0.03], [0, 1.34, -0.12], [-0.03, -0.06, 1.22]]}, {"site": "C", "mean": 1.31, "tensor": [[0.68, 0.13, -0.06], [0.26, 2.71, -0.63], [-0.1, -0.67, 0.53]]}, {"site": "O", "mean": -1.37, "tensor": [[-0.82, -0.12, 0.05], [-0.17, -2.36, 0.51], [0.06, 0.49, -0.92]]}, {"site": "N1", "mean": -0.76, "tensor": [[-1.41, -0.59, 0.21], [0.33, -0.61, 0.08], [-0.08, 0.15, -0.26]]}, {"site": "N2", "mean": -0.26, "tensor": [[-0.31, 0.81, -0.22], [0.6, -0.27, -0.02], [-0.18, -0.04, -0.2]]}, {"site": "N3", "mean": -0.91, "tensor": [[-1.24, 0.37, -0.13], [-0.54, -1.1, 0.22], [0.17, 0.18, -0.41]]}, {"site": "N4", "mean": -0.09, "tensor": [[-0.1, -0.77, 0.19], [-0.51, 0.14, -0.11], [0.14, -0.1, -0.31]]}, {"site": "H", "mean": 0.79, "tensor": [[1.88, 0.17, -0.01], [0.04, 0.16, 0.07], [0.02, 0.06, 0.34]]}]}, "structure": {"cell": {"a": 4.915, "b": 7.229, "c": 7.417, "alpha": 64.48, "beta": 72.08, "gamma": 89.65}, "sites": [["Rb", "2i", 0.1151, 0.4226, 0.2714], ["C", "2i", 0.3817, 0.9154, 0.7825], ["O", "2i", 0.3362, 0.7252, 0.8359], ["N", "2i", 0.1853, 0.0505, 0.7544], ["N", "2i", 0.3093, 0.2421, 0.6971], ["N", "2i", 0.37, 0.9677, 0.2603], ["N", "2i", 0.4257, 0.7722, 0.3104], ["H", "2i", -0.0289, 0.0243, 0.7644]], "relaxed_in": "r²SCAN", "starting_structure": "a measured one from the Crystallography Open Database"}, "ground_state": {"method": "r²SCAN", "program": "dft", "energy_above_hull_meV_per_atom": 208, "magnetic_order": "none"}, "run_times": {"this_property": ["HSE06 single point (16 atoms, 12 k-points): 9 s on 16 vCPUs (Intel Xeon).", "HSE06 DFPT permittivity and Born charges with their ground state (16 atoms, 12 k-points, 32-point k-mesh for the field's response in a reduced basis, 384-point k-mesh for the sum of the electric susceptibility, 12-point k-mesh for the exact exchange in that response): 40 min on 32 vCPUs (Intel Xeon).", "Together these used 21 vCPU-hours."]}}